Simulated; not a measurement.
{"formula": "MgTi2O5", "space_group": "Cmc2_1", "property": "large polarons", "method": {"name": "r²SCAN, by Fröhlich's model and Feynman's solution of it, from the band masses, the Born charges and the vibrations at Γ", "program": "dft", "known_error": "In our tests on six simple semiconductors and halides, the electrons' coupling lay within 20% of the value that follows from measurements in five (listed by Devreese, arXiv:cond-mat/0004497) and was half of it in CuCl (whose measured phonon we took from memory), and holes, edges of d or f bands and compounds of Pb, Bi or Po weren't tested."}, "notes": ["Masses are in electron masses, at the polar phonons' energy from each band edge, and α is the Fröhlich coupling. The model leaves out short-range forces, which can trap a carrier whatever its α.", "Here k is in the reciprocal vectors of the cell that is given.", "The remaining notes are on the crystal's structure and ground state.", "In a wide-gap oxide of Ti, V, Nb, Ta, Mo or W, the gap in r²SCAN is typically 0 to 15% below the measured edge of absorption, by our tests."], "values": {"electron_frohlich_coupling": 3.72, "electron_polaron_binding_meV": 341, "electron_polaron_mass_m_e": 8.3, "hole_frohlich_coupling": 3.59, "hole_polaron_binding_meV": 332, "hole_polaron_mass_m_e": 7.6, "mean_longitudinal_polar_phonon_meV": 87}, "structure": {"cell": {"a": 3.742, "b": 9.848, "c": 9.85}, "sites": [["Mg", "4a", 0, 0.1438, 0], ["Ti", "4a", 0, 0.1348, 0.3787], ["Ti", "4a", 0, 0.1852, 0.6824], ["O", "4a", 0, 0.043, 0.8141], ["O", "4a", 0, 0.0482, 0.5527], ["O", "4a", 0, 0.2539, 0.1974], ["O", "4a", 0, 0.2935, 0.5129], ["O", "4a", 0, 0.3186, 0.8549]], "relaxed_in": "r²SCAN", "starting_structure": "a calculated one from the Materials Project"}, "ground_state": {"method": "r²SCAN", "program": "dft", "energy_above_hull_meV_per_atom": 23, "magnetic_order": "none"}, "notes_on_the_results": {"notes": ["ε∞ is 4.89 and ε₀ is 32.8, and 1/ε∞ − 1/ε₀, as a mean over directions, is 0.170. The longitudinal polar modes that screen most lie between 59 and 108 meV.", "Electrons, at Γ: the conductivity mass is 2.4, and α uses ⟨√m⟩² = 3.0. Summed over the polar modes, α is 3.72, and with a mean phonon of 87 meV the length √(ħ/2mω) is 3.8 Å. The polaron is bound by 341 meV, and its mass is 8.3. With the band's anisotropy, the coupling adds to the polaron's mass, to first order, as α = 5.20 would in a round band. By direction and band, the masses run from about 0.92 to 27 or more, so one mass stands for them only roughly. So heavy a carrier, with so short a length, may really be a small polaron, which this model doesn't describe. Many carriers would lie further from the edge than the band was followed, so the conductivity mass and the polaron's mass are rough. The band is no ellipsoid, and by a rough estimate its warping could change the polaron's mass by a tenth to a fifth.", "Holes, at a point near k = (0.24, 0, 0): the conductivity mass is 3.0, and α uses ⟨√m⟩² = 2.8. Summed over the polar modes, α is 3.59, and with a mean phonon of 88 meV the length √(ħ/2mω) is 3.9 Å. The polaron is bound by 332 meV, and its mass is 7.6. With the band's anisotropy, the coupling adds to the polaron's mass, to first order, as α = 4.15 would in a round band. By direction and band, the masses run from about 1.5 to 7.1 or more, so one mass stands for them only roughly. So heavy a carrier, with so short a length, may really be a small polaron, which this model doesn't describe. Many carriers would lie further from the edge than the band was followed, so the conductivity mass and the polaron's mass are rough. The band is no ellipsoid, and by a rough estimate its warping could change the polaron's mass by a tenth to a fifth. At Γ the valence bands are within 0.04 eV of this edge, which a parabola with that conductivity mass wouldn't be, so the holes' values are rough.", "Each band within 0.12 eV of an edge is calculated out to 0.4 Å⁻¹ from it, and interpolated smoothly between the calculated directions. The conductivity mass is from the carriers' mean squared speed in those bands, by Boltzmann's weights. Their kT is set to two fifths of the phonons' energy, so that a parabolic band's current would be carried at that energy.", "For the coupling and the range of masses, a band is taken as a parabola in each direction, which understates α and the polaron's mass where it flattens further out. Where it doesn't reach the phonons' energy, the parabola is fitted where it comes nearest to that, and is rough. In the coupling, a split-off band counts by its Boltzmann factor at 300 K, or is left out if it's over 0.04 eV away and flat in some direction. A polaron's mass is the conductivity mass times the factor that Feynman's whole solution gives for the ellipsoid that best fits its band.", "The remaining notes are on the crystal's structure and ground state.", "The crystal lies 23 meV per atom above another structure of this formula, one from the Materials Project in space group Cmcm."]}, "run_times": {"this_property": ["r²SCAN DFPT Γ-point phonons, permittivity and Born charges with their ground state (16 atoms, 48 k-points, further k-points of its own for the field's response): 31 s on 16 vCPUs (AMD EPYC).", "r²SCAN single point with band energies, 2 runs (16 atoms, 48 k-points): 8 s (bands at 1 k-point) and 23 s (bands at 56 k-points) on 4 vCPUs (AMD EPYC).", "r²SCAN single point with band energies (16 atoms, 48 k-points, bands at 99 k-points): 11 s on 16 vCPUs (AMD EPYC).", "r²SCAN single point with band energies (16 atoms, 48 k-points, bands at 338 k-points): 74 s on 4 vCPUs (Intel Xeon).", "Together these used 18 vCPU-minutes."]}}